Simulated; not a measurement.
{"formula": "ScNbO4", "space_group": "P2/c", "property": "electronic permittivity and Born charges", "method": {"name": "HSE06 perturbation theory, with the ions held, on the structure from r²SCAN", "program": "dft", "known_error": "In our tests of HSE06 on 19 crystals without moments, the electronic permittivity was typically 2% from the measured one, and at worst 35% too low."}, "notes": ["The indices and the reflectance, at normal incidence, hold well below the gap and above the vibrations, and the polarisability is by Clausius and Mossotti's relation. A single permittivity is a mean over directions, and the single index and the reflectance follow from the mean electronic permittivity. The principal indices are listed lowest first, and the birefringence is their spread.", "Tensors have x along a and y in the plane of a and b, and a Born tensor is that of the atom at its site's listed position, with a row for each direction of the field. An element's sites are numbered in the structure's order.", "The structure's stability wasn't tested in HSE06.", "The remaining notes are on the crystal's structure and ground state.", "In a wide-gap oxide of Ti, V, Nb, Ta, Mo or W, the gap in r²SCAN is typically 0 to 15% below the measured edge of absorption, by our tests."], "values": {"electronic_permittivity": 4.59, "refractive_index": 2.14, "principal_refractive_indices": [2.082, 2.15, 2.196], "birefringence": 0.115, "reflectance_below_the_gap": 0.132, "electronic_polarisability_Å3_per_formula_unit": 9.08, "electronic_permittivity_tensor": [[4.65, 0, 0.07], [0, 4.33, 0], [0.07, 0, 4.79]], "born_charges_e": [{"site": "Sc", "mean": 4.43, "tensor": [[5.02, 0, -0.08], [0, 3.99, 0], [-0.03, 0, 4.3]]}, {"site": "Nb", "mean": 6.18, "tensor": [[5.77, 0, 0.31], [0, 5.8, 0], [0.28, 0, 6.96]]}, {"site": "O1", "mean": -2.66, "tensor": [[-2.94, -1.32, -1.08], [-1.34, -2.6, -0.45], [-1.1, -0.33, -2.43]]}, {"site": "O2", "mean": -2.65, "tensor": [[-2.46, -0.65, 0.96], [-0.6, -2.3, -0.46], [0.97, -0.54, -3.19]]}]}, "structure": {"cell": {"a": 4.822, "b": 5.688, "c": 5.092, "beta": 91.07}, "sites": [["Sc", "2e", 0, 0.1824, 0.25], ["Nb", "2f", 0.5, 0.6839, 0.25], ["O", "4g", 0.2361, 0.1144, 0.5927], ["O", "4g", 0.2815, 0.3938, 0.0622]], "relaxed_in": "r²SCAN", "starting_structure": "a calculated one from the Materials Project"}, "ground_state": {"method": "r²SCAN", "program": "dft", "energy_above_hull_meV_per_atom": 0, "magnetic_order": "none"}, "run_times": {"this_property": ["HSE06 single point (12 atoms, 3×3×3 k-mesh): 20 s on 16 vCPUs (AMD EPYC).", "HSE06 DFPT permittivity and Born charges with their ground state (12 atoms, 3×3×3 k-mesh, 4×4×4 k-mesh for the field's response in a reduced basis, 3×3×3 k-mesh for the exact exchange in that response): 25 min on 16 vCPUs (Intel Xeon).", "Together these used 6.8 vCPU-hours."]}}